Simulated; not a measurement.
{"formula": "NaFeO2", "space_group": "R-3m", "property": "electric field gradients and quadrupole couplings", "method": {"name": "r²SCAN+U (U = 2.5 eV on Fe)", "program": "dft", "known_error": "In our tests on 74 crystals, none a known magnet or with a U, 83 quadrupole couplings lay typically 10% from the measured ones, but small ones can be far off, and in four salts with nearly degenerate d orbitals Fe's Mössbauer splittings were mostly 1.6 to 3 times too large."}, "notes": ["The gradients are for atoms at rest. Vzz is the tensor's principal value of largest size. A coupling is the size of eQVzz/h, for the isotope's tabulated quadrupole moment Q (Stone, IAEA, INDC(NDS)-0833, 2021).", "The gradients are those of the magnetic state, whose order, uneven filling of the orbitals or slight distortion can give a site a gradient or an asymmetry that the structure's symmetry forbids. Where it makes a site's atoms differ, the largest is given. An NQR line leaves out the hyperfine field of that order, which would split it.", "The remaining notes are on the crystal's structure and ground state.", "In our tests on oxides, the gap in r²SCAN with a U missed measured ones by 0.5 eV on average, and was about as often too wide as too narrow.", "r²SCAN+U can choose the wrong magnetic order, or give one to a crystal that really has none."], "structure": {"cell": {"a": 3.029, "c": 16.04}, "sites": [["Na", "3a", 0, 0, 0], ["Fe", "3b", 0, 0, 0.5], ["O", "6c", 0, 0, 0.2344]], "relaxed_in": "r²SCAN+U (U = 2.5 eV on Fe)", "starting_structure": "a calculated one from the Materials Project"}, "values": {"sites": {"Na": {"Vzz_1e21_V_per_m2": -1.14, "asymmetry": 0.0, "Vzz_axis": "along c", "isotope": "23Na", "quadrupole_coupling_size_MHz": 2.86, "highest_NQR_line_MHz": 1.43}, "Fe": {"Vzz_1e21_V_per_m2": 2.23, "asymmetry": 0.0}, "O": {"Vzz_1e21_V_per_m2": -1.02, "asymmetry": 0.0, "isotope": "17O", "quadrupole_coupling_size_MHz": 0.63, "highest_NQR_line_MHz": 0.189}}}, "ground_state": {"method": "r²SCAN+U", "program": "dft", "energy_above_hull_meV_per_atom": 0, "magnetic_order": "antiferromagnetic"}, "run_times": {"this_property": ["r²SCAN+U single point with electric field gradients (8 atoms, 800 k-points, spin-polarised): 21 s on 4 vCPUs (AMD EPYC)."]}}